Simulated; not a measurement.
{"formula": "Mg2CdZnS4", "space_group": "I-42m", "property": "band gap", "method": {"name": "HSE06, without phonons or spin–orbit coupling, but for the values that name the coupling", "program": "dft", "known_error": "In our tests on 150 semiconductors to which it gave 1 to 4 eV, HSE06 missed the measured gap by 0.3 eV on average, and was up to about 1 eV too narrow in ionic ones."}, "structure": {"cell": {"a": 5.669, "c": 11.186}, "sites": [["Mg", "4d", 0, 0.5, 0.25], ["Cd", "2a", 0, 0, 0], ["Zn", "2b", 0, 0, 0.5], ["S", "8i", 0.2347, 0.2347, 0.3748]], "relaxed_in": "r²SCAN", "starting_structure": "a calculated one from the Alexandria database"}, "values": {"band_gap_eV": 3.46, "gap_type": "direct", "valence_top_at": "Γ", "conduction_bottom_at": "Γ", "least_direct_gap_eV": 3.46, "band_gap_with_spin_orbit_eV": 3.44}, "ground_state": {"method": "r²SCAN", "program": "dft", "energy_above_hull_meV_per_atom": 22, "band_gap_eV": 2.91, "magnetic_order": "none"}, "notes_on_the_results": {"notes": ["The gap with spin–orbit coupling is HSE06's, less the 0.02 eV that the coupling takes from the gap in r²SCAN on this structure."]}, "run_times": {"this_property": ["HSE06 single point (8 atoms, 75 k-points): 17 s on 16 vCPUs (AMD EPYC).", "r²SCAN+SOC single point with band energies (8 atoms, 75 k-points, with a search for the band edges): 34 s on 16 vCPUs (AMD EPYC).", "Together these used 14 vCPU-minutes.", "Of these, the runs added for a study of the band edges with spin–orbit coupling used 9.1 vCPU-minutes."]}}